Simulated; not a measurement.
{"formula": "MgMnPa2O8", "space_group": "C2", "property": "magnetic ground state among collinear orders", "method": {"name": "r²SCAN", "program": "dft", "known_error": "On insulators without a U in our tests, it told rightly whether a magnet has a net moment or is an antiferromagnet in 124 of 135, missed measured ordered moments by 0.4 μB on average, and gave an order to 9 of 22 that really have none. Its competing phases and elements may have used any of our builds. Put on one zero, their energies agreed within 0.13 meV per atom in nine of ten, but about one magnetic run in fifty ended in another state."}, "notes": ["The moments are spins alone, and a site's is that within a sphere whose radius is about 0.4 of its atom's shortest bond.", "The values with spin–orbit coupling rest on a further run, with no atom moved and the spins started along c. All the others leave it out.", "Few compounds of Pa have been made, so a missing competing phase is likelier than usual."], "caution": "Some of these results are doubtful; see the notes after them.", "values": {"magnetic_order": "antiferromagnetic", "kind_of_order_is_decided_in_this_method": true, "net_moment_μB_per_formula_unit": 0.0, "site_moments_μB": {"Mn": [2.51, -2.51]}, "with_spin_orbit": {"sizes_of_spin_moments_μB": {"Mn": 2.5}}, "without_it_on_the_same_k_points": {"sizes_of_spin_moments_μB": {"Mn": 2.51}}, "list_of_orders": [{"order": "the ground state's order (spins opposed in all of the Mn–Mn pairs at 5.00 Å, none at 5.25 Å and half at 6.33 Å)", "energy_meV_per_magnetic_atom": -2.3}, {"order": "spins opposed in all of the Mn–Mn pairs at 5.00 Å, all at 5.25 Å and none at 6.33 Å", "energy_meV_per_magnetic_atom": -2.0}, {"order": "spins opposed in all of the Mn–Mn pairs at 5.00 Å, all at 5.25 Å and all at 6.33 Å", "energy_meV_per_magnetic_atom": -1.1}, {"order": "parallel spins", "energy_meV_per_magnetic_atom": 0}]}, "structure": {"cell": {"a": 6.667, "b": 10.772, "c": 5.004, "beta": 128.93}, "sites": [["Mg", "2a", 0, 0, 0], ["Mn", "2b", 0, 0.833, 0.5], ["Pa", "2a", 0, 0.5452, 0], ["Pa", "2b", 0, 0.2757, 0.5], ["O", "4c", 0.1509, 0.7081, 0.4148], ["O", "4c", 0.1626, 0.1229, 0.8823], ["O", "4c", 0.2436, 0.9396, 0.494], ["O", "4c", 0.249, 0.8735, 0.9777]], "relaxed_in": "r²SCAN", "starting_structure": "a calculated one from the Alexandria database"}, "ground_state": {"method": "r²SCAN", "program": "dft", "energy_above_hull_meV_per_atom": 48}, "notes_on_the_results": {"notes": ["By their coarse meshes of k-points, the list's energies can be several meV off.", "The crystal's relaxation began in space group I-4 with 12 atoms in the primitive cell, and didn't keep that symmetry.", "Spins are opposed in all of the Mn–Mn pairs at 5.00 Å and in none at 5.25 Å. The spins form alternating (1 1 −1) layers, 4.5 Å apart.", "This is the lowest state found from 20 collinear starts. The list's distances and energies, per Mn, are from rougher runs with fewer k-points, on one structure close to the final one. With the two compared states relaxed and with the full k-points, this state lies 2.2 meV per Mn below parallel spins. The list leaves out further states, from +0.1 up.", "Parallel spins gain 1166 meV per Mn on leaving the crystal's symmetry, under which the electrons share a degenerate level's orbitals equally. That comes from filling some of those orbitals rather than others, together with the distortion, and mostly from the filling if the atoms hardly move. The comparison of the orders allows for it.", "Without a U, the gap in r²SCAN of a compound with moments on an open d shell can be several times too narrow."]}}